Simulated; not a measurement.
{"formula": "RbK2Cu3Sb2", "space_group": "R-3m", "property": "refractive index and optical absorption", "method": {"name": "r²SCAN+rVV10 by independent particles, moved to HSE06's gap, without excitons, local fields, phonons or spin–orbit coupling", "program": "dft", "known_error": "In our tests on 54 crystals with direct gaps over 1.2 eV, it missed the refractive index measured below the gap by 3% on average, while Abbe numbers were about a quarter too high, and absorption near the edge was often only half the measured."}, "notes": ["If p, d or f levels of Sb form a band edge, spin–orbit coupling mixes them, which can shrink the spread between polarisations.", "The onsets share the error of HSE06's gap. In our tests on 80 compounds of Cu or Ag, HSE06 missed the measured gap by 0.35 eV on average, and was usually too narrow.", "Coordinates of k are in the reciprocal axes of the conventional cell.", "The remaining notes are on the crystal's structure and ground state.", "The gap in r²SCAN+rVV10 is typically 20 to 30% too narrow, by our tests."], "caution": "Some of these results are doubtful; see the notes after them.", "values": {"refractive_index_at_long_wavelengths": 2.78, "electronic_permittivity": 7.73, "refractive_index_at_589_nm": 3.63, "refractive_index_at_589_nm_by_polarisation": {"across c": 3.8, "along c": 3.3}, "birefringence_at_long_wavelengths": 0.047, "birefringence_at_589_nm": 0.499, "abbe_number": null, "onset_of_direct_absorption_at_1_per_μm_eV": 1.83, "onset_above_band_gap_eV": 0.02, "onset_of_direct_absorption_at_10_per_μm_eV": 2.21, "direct_absorption_at_589_nm_per_μm": 5.2, "efficiency_of_an_ideal_solar_cell_0.5_μm_thick_by_direct_absorption_percent": 25.9}, "structure": {"cell": {"a": 5.981, "c": 21.735}, "sites": [["Rb", "3a", 0, 0, 0], ["K", "6c", 0, 0, 0.4157], ["Cu", "9d", 0.5, 0, 0.5], ["Sb", "6c", 0, 0, 0.2505]], "relaxed_in": "r²SCAN+rVV10", "starting_structure": "a guess, made by putting other elements into a known structure and scaling its cell"}, "ground_state": {"method": "r²SCAN+rVV10", "program": "dft", "energy_above_hull_meV_per_atom": 77, "magnetic_order": "none"}, "notes_on_the_results": {"notes": ["Every transition is moved up by 0.46 eV, which makes the least direct gap 1.81 eV, as in HSE06. That is also its band gap.", "The transition across r²SCAN+rVV10's least direct gap, at the zone-boundary point k = (0, 0, 1.5), is allowed: its Kane energy 2|p|²/m is 2.49 eV, as a mean over polarisations (3.7 across c and 0.00 along c). That is summed over the 2 transitions within about 0.03 eV of the lowest.", "Some polarisation reaches 1 per μm at 1.82 eV, and at 2.48 eV all of them do, a spread of 0.66 eV. By axis, it is first reached at 1.82 eV across c and 2.48 eV along c.", "Up to 9 eV, the mean ε₂, smoothed by 0.1 eV, has peaks of 13 at 2.9 eV, 11 at 3.9 eV and 5.7 at 5.7 eV.", "Light of 589 nm lies above the direct gap, so the index there is the real part of a complex one, which we haven't tested and which can change fast with the wavelength. The mean index rises by 0.2562 from 656 to 486 nm, for an Abbe number of 10.3, which doesn't count, since the crystal absorbs at or near those wavelengths.", "Sunlight (AM1.5G) offers 19.4 mA/cm² above the band gap of 1.81 eV, of which a film 500 nm thick on a mirror, with no reflection at its front, absorbs 18.6. With only the radiative loss of a perfect absorber with that gap, a film's efficiency would be 25.9%."]}, "run_times": {"this_property": ["HSE06 single point with band energies (8 atoms, 108 k-points, bands at 3 k-points): 46 s on 16 vCPUs (Intel Xeon).", "r²SCAN+rVV10 single point with independent-particle optics (8 atoms, 108 k-points, 98 bands, k·p interpolation between the k-points): 66 s on 4 vCPUs (Intel Xeon).", "r²SCAN+rVV10 single point with independent-particle optics (8 atoms, 108 k-points, 1 k-point for the optics, 13 empty bands): 39 s on 4 vCPUs (Intel Xeon).", "Together these used 19 vCPU-minutes."]}}